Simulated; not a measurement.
{"formula": "C13H17NO2Se", "space_group": "P-1", "property": "band gap", "method": {"name": "HSE06, without phonons or spin–orbit coupling, but for the values that name the coupling", "program": "dft", "known_error": ""}, "notes": ["HSE06's band edges were sought on its k-mesh, at points where the ground state's bands lie at or near their edges, and where its own levels pointed to a narrower gap. So a place that symmetry doesn't fix is usually taken from those bands, and is only rough.", "Coordinates of k are in the reciprocal axes of the conventional cell."], "caution": "The crystal's structure or ground state is in some doubt; see the notes after the results.", "structure": {"cell": {"a": 8.604, "b": 9.144, "c": 9.797, "alpha": 105.63, "beta": 107.25, "gamma": 108.01}, "sites": [["C", "2i", -0.0124, 0.2177, 0.2234], ["C", "2i", 0.0342, 0.0782, 0.258], ["C", "2i", 0.1053, 0.2278, 0.8477], ["C", "2i", 0.1311, 0.3895, 0.3436], ["C", "2i", 0.1957, 0.8051, 0.776], ["C", "2i", 0.2131, 0.5324, 0.0015], ["C", "2i", 0.2205, 0.101, 0.267], ["C", "2i", 0.2372, 0.3848, 0.9822], ["C", "2i", 0.3418, 0.6834, 0.1217], ["C", "2i", 0.3923, 0.3915, 0.0892], ["C", "2i", 0.4743, 0.792, 0.5744], ["C", "2i", 0.4791, 0.4572, 0.791], ["C", "2i", 0.4974, 0.6894, 0.2246], ["H", "2i", 0.0185, 0.7934, 0.8926], ["H", "2i", 0.0328, 0.0818, 0.3702], ["H", "2i", 0.0923, 0.4869, 0.3224], ["H", "2i", 0.0924, 0.5263, 0.9194], ["H", "2i", 0.1586, 0.0864, 0.9693], ["H", "2i", 0.1449, 0.3999, 0.461], ["H", "2i", 0.1923, 0.8008, 0.6625], ["H", "2i", 0.2275, 0.7037, 0.7954], ["H", "2i", 0.262, 0.4141, 0.34], ["H", "2i", 0.3039, 0.924, 0.8655], ["H", "2i", 0.3205, 0.7964, 0.1339], ["H", "2i", 0.3558, 0.4513, 0.7126], ["H", "2i", 0.3894, 0.7296, 0.4505], ["H", "2i", 0.4172, 0.2803, 0.0745], ["H", "2i", 0.3988, 0.1928, 0.6832], ["H", "2i", 0.4322, 0.7149, 0.6357], ["H", "2i", 0.472, 0.9131, 0.6232], ["O", "2i", 0.2513, 0.0537, 0.1533], ["O", "2i", 0.3468, 0.1834, 0.4109], ["N", "2i", 0.0946, 0.0848, 0.8624], ["Se", "2i", 0.0344, 0.7717, 0.3337]], "relaxed_in": "r²SCAN+rVV10", "starting_structure": "a measured one from the Crystallography Open Database"}, "values": {"band_gap_eV": 2.97, "gap_type": "indirect", "valence_top_at": "Γ", "conduction_bottom_at": "zone-boundary point k = (0, 0, 0.5)", "least_direct_gap_eV": 3.01, "least_direct_gap_at": "near k = (−0.1, 0.03, 0.32)", "band_gap_with_spin_orbit_eV": 2.96}, "ground_state": {"method": "r²SCAN+rVV10", "program": "dft", "energy_above_hull_meV_per_atom": 154, "band_gap_eV": 2.18, "magnetic_order": "none"}, "notes_on_the_results": {"notes": ["The gap with spin–orbit coupling is HSE06's, less the 0.01 eV that the coupling takes from the gap in r²SCAN on this structure.", "The remaining notes are on the crystal's structure and ground state.", "The crystal's relaxation moved far from the starting structure.", "Its volume ends 8% smaller than in the measured structure from which it began. The calculation leaves out thermal and zero-point expansion."]}, "run_times": {"this_property": ["HSE06 single point with band energies (68 atoms, 18 k-points, bands at 7 k-points): 67 s on 32 vCPUs (Intel Xeon).", "r²SCAN single point, 2 runs (68 atoms): 9 s (18 k-points) and 26 s (80 k-points) on 16 vCPUs.", "r²SCAN single point with band energies, 3 runs (68 atoms, 18 k-points): from 19 s (bands at 30 k-points) to 25 s (bands at 46 k-points) on 16 vCPUs (Intel Xeon), summing to 69 s.", "r²SCAN+SOC single point with band energies (68 atoms, 18 k-points, with a search for the band edges over many further k-points): 36 s on 16 vCPUs (Intel Xeon).", "Together these used 73 vCPU-minutes.", "Of these, the runs added for a study of the band edges with spin–orbit coupling (methods run: r²SCAN, r²SCAN+SOC) used 37 vCPU-minutes.", "A calculation may also rest on runs that weren't added for it."]}}